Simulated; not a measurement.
{"formula": "LaRh", "space_group": "Cmcm", "property": "relaxed structure and ground state", "method": {"name": "SCAN", "program": "VASP 6.6.1", "in_general": "The crystal is relaxed with density functional theory in VASP, a plane-wave PAW code, using SCAN, a meta-GGA functional, with spin. DFT starts from a learned potential's guess (PET-MAD or PET-OMat) where that lies near the starting structure, and from the starting structure too where the guess goes far. A few collinear magnetic orders are tried wherever a moment survives, and the relaxation keeps the starting symmetry unless such an order lowers it. All this is at 0 K, for perfectly ordered crystals, without zero-point energy, spin–orbit coupling, a Hubbard U or long-range dispersion forces. VASP gives the energies, forces and stresses, and our own optimiser moves the atoms and the cell, with the stress corrected for the finite cutoff."}, "values": {"volume_Å3_per_atom": 23.4, "density_g_per_cm3": 8.58, "formation_energy_eV_per_atom": -0.79, "band_gap_eV": 0.0, "magnetic_order": "none"}, "structure": {"cell": {"a": 3.97, "b": 11.445, "c": 4.121}, "sites": [["La", "4c", 0, 0.139, 0.25], ["Rh", "4c", 0, 0.4135, 0.25]], "relaxed_in": "SCAN", "starting_structure": "a calculated one from the Materials Project", "before_relaxation": {"space_group": "Cmcm", "cell": {"a": 3.965, "b": 11.485, "c": 4.148}, "sites": [["La", "4c", 0, 0.1386, 0.25], ["Rh", "4c", 0, 0.4116, 0.25]]}}, "notes_on_the_results": {"notes": ["Relaxed LaRh: space group Cmcm, 4 atoms in the primitive cell, 23.40 Å³ per atom, 8.58 g/cm³", "Neighbours: La has 7 Rh (4 at 2.92, 1 at 3.14 and 2 at 3.26 Å) and 8 La (2 at 3.79, 4 at 3.83 and 2 at 3.97 Å). Rh has 2 Rh at 2.86 Å and 7 La (4 at 2.92, 1 at 3.14 and 2 at 3.26 Å).", "Formation energy: −0.790 eV per atom, from double hcp La (space group P6_3/mmc) and fcc Rh (space group Fm-3m).", "Magnetism: no moments. No lower state came from starting with parallel spins.", "Band gap (SCAN): none, so it is a metal. The density of states at the Fermi level, averaged over about 0.1 eV, is 0.30 per eV per atom."]}, "run_times": {"this_calculation": ["VASP, SCAN single point, 3 runs (4 atoms, light settings): from 74 s (75 k-points, spin-polarised) to 3.1 min (240 k-points, spin-polarised) on 4 vCPUs (AMD EPYC), summing to 7.5 min.", "The learned potential PET-OMat, finite-difference Hessian to precondition DFT's relaxation, 2 runs (4 atoms): 8 to 9 s each on 4 vCPUs (Intel Xeon).", "VASP, SCAN relaxation (4 atoms, 200 k-points, 5 steps): 8.0 min on 4 vCPUs (AMD EPYC).", "VASP, SCAN relaxation (4 atoms, 1,200 k-points, 4 steps): 20 min on 16 vCPUs (Intel Xeon).", "VASP, SCAN single point with band energies (4 atoms, 480 k-points, bands at 938 k-points): 7.8 min on 16 vCPUs (AMD EPYC).", "Together these used 8.5 vCPU-hours."]}}